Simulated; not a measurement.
{"formula": "Na5Y4Si4O16F", "space_group": "I-4", "property": "second-order optical susceptibility", "method": {"name": "r²SCAN perturbation theory to third order, for the electrons at low frequency with the ions held", "program": "The DFT code, with our own scripts for the figures over directions", "known_error": "In our tests on 17 crystals with gaps over 1.5 eV in r²SCAN, a main entry was typically 15% from the one measured with infrared light and at worst 3 times it, in NaNO₂, and small entries were far rougher."}, "notes": ["The response has local fields but no excitons, and keeps r²SCAN's own gap, which is about 5.7 eV on its k-mesh, though a mesh can miss the band edges.", "d is half of χ⁽²⁾, in Voigt's notation with x, y and z along a, b and c. Symmetry, and Kleinman's at low frequency, gives the entries that aren't listed, and all change sign in the inverted crystal.", "A powder's d is Kurtz and Perry's root mean square over orientations, which ignores phase matching. The largest d is a size, without its sign.", "Miller's ratio is the powder's d over the cube of the mean linear susceptibility.", "The remaining notes are on the crystal's structure and ground state.", "The gap in r²SCAN is typically 20 to 30% too narrow, by our tests."], "values": {"powder_d_pm_per_V": 0.11, "largest_d_with_pump_and_harmonic_polarised_alike_pm_per_V": 0.15, "light_polarised_for_that_d": "at θ = 55° from z and φ = 4° from x", "d_pm_per_V": {"d31": -0.13, "d14": -0.02}, "refractive_indices_for_light_polarised": {"across c": 1.715, "along c": 1.729}, "miller_ratio_pm_per_V": 0.015}, "structure": {"cell": {"a": 11.556, "c": 5.401}, "sites": [["Na", "2a", 0, 0, 0], ["Na", "8g", 0.0891, 0.3946, 0.489], ["Y", "8g", 0.1154, 0.8177, 0.476], ["Si", "8g", 0.1037, 0.2471, 0.9887], ["O", "8g", 0.0338, 0.2076, 0.741], ["O", "8g", 0.0486, 0.1853, 0.2316], ["O", "8g", 0.1093, 0.3873, 0.0183], ["O", "8g", 0.2036, 0.7638, 0.0667], ["F", "2b", 0, 0, 0.5]], "relaxed_in": "r²SCAN", "starting_structure": "a calculated one from the Materials Project"}, "ground_state": {"method": "r²SCAN", "program": "dft", "energy_above_hull_meV_per_atom": 3, "magnetic_order": "none"}, "run_times": {"this_property": ["r²SCAN DFPT Raman tensors and χ⁽²⁾ with their ground state (30 atoms, 3×3×3 k-mesh, 4×4×4 k-mesh for the density and further k-points of its own for the field's response): 2.0 min on 16 vCPUs (Intel Xeon)."]}}